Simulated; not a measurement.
{"formula": "Ca2MnI6", "space_group": "R-3", "property": "refractive index and optical absorption", "method": {"name": "r²SCAN+U+rVV10 by independent particles, moved to HSE06's gap, without excitons, local fields, phonons or spin–orbit coupling", "program": "dft", "known_error": "We have no test on magnets, and in our tests on 54 other crystals with direct gaps over 1.2 eV, it missed the refractive index measured below the gap by 3% on average."}, "notes": ["In a magnet one shift for all transitions is crude, and those within an ion's own shell, which colour many such crystals, are missing. Local fields would lower the index and the absorption most for light polarised perpendicular to its layers. In our tests on four layered semiconductors, that index less the one within the layers was 0.2 to 0.6 too high, so a large birefringence may be half the real one, and a small one many times too small or of the wrong sign. If p, d or f levels of I form a band edge, spin–orbit coupling mixes them, which can brighten a weak or forbidden transition, though not one that parity forbids, and can shrink the spread between polarisations.", "Spin–orbit coupling, which is left out, narrows the band gap by an estimated 0.28 eV, and may move the onsets by as much.", "The onsets share the error of HSE06's gap. We have no test on such salts of divalent manganese, and in our tests on ten ionic halides without moments, to which it gave 4 to 6 eV, HSE06 was 1.1 to 2.6 eV narrower than the measured band gap.", "The remaining notes are on the crystal's structure and ground state.", "In our tests on five chlorides and bromides, the gap in r²SCAN with a U was up to 1.5 eV too narrow.", "With spin–orbit coupling a gap in r²SCAN+U+rVV10 is usually too narrow, so it needn't be nearer the real one than the gap without.", "r²SCAN+U+rVV10 can choose the wrong magnetic order, or give one to a crystal that really has none."], "caution": "The crystal's structure or ground state is in some doubt; see the notes after the results.", "structure": {"cell": {"a": 7.559, "c": 20.787}, "sites": [["Ca", "6c", 0, 0, 0.3322], ["Mn", "3a", 0, 0, 0], ["I", "18f", -0.0027, 0.314, 0.9166]], "relaxed_in": "r²SCAN+U+rVV10 (U = 1.7 eV on Mn)", "starting_structure": "a calculated one, made by putting other elements into a structure from the Materials Project or the Crystallography Open Database and relaxing it with the learned potential PET-OMat"}, "values": {"refractive_index_at_long_wavelengths": 2.01, "electronic_permittivity": 4.03, "refractive_index_at_589_nm": 2.07, "refractive_index_at_589_nm_by_polarisation": {"across c": 2.08, "along c": 2.05}, "birefringence_at_long_wavelengths": 0.029, "birefringence_at_589_nm": 0.034, "abbe_number": 22, "onset_of_direct_absorption_at_1_per_μm_eV": 4.42, "onset_above_band_gap_eV": 0.21, "onset_of_direct_absorption_at_10_per_μm_eV": 4.81, "direct_absorption_at_589_nm_per_μm": 0, "efficiency_of_an_ideal_solar_cell_0.5_μm_thick_by_direct_absorption_percent": 0.0}, "ground_state": {"method": "r²SCAN+U+rVV10", "program": "dft", "energy_above_hull_meV_per_atom": 10, "magnetic_order": "antiferromagnetic", "kind_of_order_is_decided_in_this_method": false}, "notes_on_the_results": {"notes": ["Every transition is moved up by 0.58 eV, which makes the least direct gap 4.24 eV, as in HSE06. The band gap in HSE06 is 4.21 eV, and without phonons nothing is absorbed between the two.", "The transition across r²SCAN+U+rVV10's least direct gap is weak: its Kane energy 2|p|²/m is 0.02 eV, as a mean over polarisations (0.00 across c and 0.05 along c). The first transition at that point whose mean Kane energy is 1 eV or more lies 1.01 eV higher.", "Some polarisation reaches 1 per μm at 4.28 eV, and at 4.50 eV all of them do, a spread of 0.22 eV. By axis, it is first reached at 4.50 eV across c and 4.28 eV along c. In between, the strongest absorption falls back to 1.5 per μm, at 4.36 eV.", "Up to 11 eV, the mean ε₂, smoothed by 0.1 eV, has a peak of 7.8 at 7.0 eV.", "The remaining notes are on the crystal's structure and ground state.", "The magnetic order is undecided, since the lowest states are too close to rank with confidence. The spins lie 7.6 Å or more apart and hardly couple, so they would be paramagnetic at all but the lowest temperatures.", "The gap depends on the order: in r²SCAN+U+rVV10 and on the same k-points, another state, with a net moment of 5.0 μB per formula unit, has a gap that is 0.09 eV narrower.", "The ground state's band edges weren't searched for again with spin–orbit coupling, so its gap with that may be too wide."]}, "run_times": {"this_property": ["HSE06 single point with band energies (18 atoms, 16 k-points, bands at 3 k-points, spin-polarised): 61 s on 32 vCPUs (AMD EPYC).", "r²SCAN+U+rVV10 single point with independent-particle optics (18 atoms, 64 k-points, 282 bands, k·p interpolation between the k-points, spin-polarised): 2.4 min on 16 vCPUs (Intel Xeon).", "r²SCAN+U+rVV10 single point with independent-particle optics (18 atoms, 64 k-points, 1 k-point for the optics, 83 empty bands, spin-polarised): 38 s on 16 vCPUs (AMD EPYC).", "Together these used 80 vCPU-minutes."]}}